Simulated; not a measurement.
{"formula": "K3GdF6", "space_group": "P2_1/c", "property": "relaxed structure and ground state", "method": {"name": "r²SCAN", "program": "dft", "in_general": "The crystal is relaxed with density functional theory in a plane-wave PAW code, using r²SCAN, a meta-GGA functional, with spin. DFT starts from a learned potential's guess (PET-MAD or PET-OMat) where that lies near the starting structure, and from the starting structure too where the guess goes far. A few collinear magnetic orders are tried wherever a moment survives, and the relaxation keeps the starting symmetry unless such an order lowers it. All this is at 0 K, for perfectly ordered crystals, without zero-point energy, spin–orbit coupling, a Hubbard U or long-range dispersion forces."}, "notes": ["This is the lowest state found from eight collinear starts."], "caution": "Some of these results are doubtful; see the notes after them.", "values": {"volume_Å3_per_atom": 18.87, "density_g_per_cm3": 3.42, "formation_energy_eV_per_atom": -3.528, "cohesive_energy_eV_per_atom": 4.71, "band_gap_eV": 6.32, "least_direct_gap_eV": 6.45, "magnetic_order": "ferromagnetic", "net_spin_moment_μB_per_formula_unit": 7.0, "largest_atomic_spin_moment_μB": 6.83}, "structure": {"cell": {"a": 6.335, "b": 6.612, "c": 10.871, "beta": 124.03}, "sites": [["K", "2a", 0, 0, 0], ["K", "4e", 0.2208, 0.0566, 0.7422], ["Gd", "2d", 0.5, 0, 0.5], ["F", "4e", 0.1645, 0.1798, 0.4474], ["F", "4e", 0.2467, 0.7296, 0.4203], ["F", "4e", 0.3984, 0.0671, 0.2728]], "relaxed_in": "r²SCAN", "starting_structure": "a calculated one from the Materials Project", "before_relaxation": {"space_group": "P2_1/c", "cell": {"a": 6.321, "b": 6.611, "c": 10.834, "beta": 124}, "sites": [["K", "2a", 0, 0, 0], ["K", "4e", 0.2217, 0.0571, 0.7424], ["Gd", "2d", 0.5, 0, 0.5], ["F", "4e", 0.1635, 0.1791, 0.448], ["F", "4e", 0.2471, 0.7288, 0.4207], ["F", "4e", 0.3966, 0.0674, 0.2717]]}}, "notes_on_the_results": {"notes": ["Relaxed K₃GdF₆: space group P2_1/c, 20 atoms in the primitive cell, 18.87 Å³ per atom, 3.42 g/cm³", "Neighbours: K1 has 6 F (2 at 2.56, 2 at 2.64 and 2 at 2.65 Å) [KF₆ octahedron, angles 82 to 98°]. K2 has 7 F at 2.64 to 3.13 Å [1 more F at 3.51 Å]. Gd has 6 F (2 at 2.21, 2 at 2.22 and 2 at 2.23 Å) [GdF₆ octahedron]. F1 has 1 Gd at 2.21 Å and 4 K (2 at 2.56 to 2.65 and 2 at 3.01 to 3.13 Å). F2 has 1 Gd at 2.23 Å and 3 K (2 at 2.65 and 1 at 2.83 Å). F3 has 1 Gd at 2.22 Å and 3 K (2 at 2.64 and 1 at 2.67 Å). The shortest K–K distance is 3.66 Å and K–Gd 3.75 Å.", "Formation energy: −3.528 eV per atom, from bcc K (space group Im-3m), ferromagnetic hcp Gd (space group P6_3/mmc) and F₂ molecules.", "Magnetism: undecided, since the lowest states are too close to rank with confidence. One has opposed spins and no net moment, and the results here are for another, which is ferromagnetic, with a net moment of 7.00 μB per formula unit (μ₀M = 0.432 T). The moments within atomic spheres, whose radii are about 0.4 of each atom's shortest bond and so grow with it, are Gd 6.83 μB.", "Band gap (r²SCAN): 6.32 eV, from the top of the valence bands at Γ in the majority spin to the bottom of the conduction bands at the zone-boundary point k = (0.5, 0, 0) in the other. The least direct gap within one spin is 6.45 eV, at Γ. Here k is in the reciprocal axes of the conventional cell."]}, "run_times": {"this_calculation": ["r²SCAN single point, 6 runs (20 atoms, spin-polarised): from 26 s (18 k-points, light settings) to 55 s (24 k-points) on 4 vCPUs, summing to 3.3 min.", "r²SCAN single point, 9 runs (spin-polarised): from 7 s (40 atoms, 12 k-points, light settings) to 38 s (40 atoms, 48 k-points) on 16 vCPUs, summing to 2.6 min.", "r²SCAN relaxation (20 atoms, 24 k-points, spin-polarised, 5 steps): 16 s on 16 vCPUs (Intel Xeon).", "r²SCAN single point with band energies, 2 runs (20 atoms, 96 k-points, spin-polarised): 21 s (bands at 86 k-points) and 28 s (bands at 34 k-points) on 16 vCPUs.", "Together these used 73 vCPU-minutes."]}}